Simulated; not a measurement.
{"formula": "CaO2", "space_group": "Immm", "property": "effective masses", "method": {"name": "r²SCAN without spin–orbit coupling or phonons, as the bare bands' conductivity masses, averaged over each edge's carriers at 300 K", "program": "The DFT code and BoltzTraP2 26.3.1", "known_error": "In our tests against HSE06 with spin–orbit coupling, r²SCAN's mean masses were 8% off for the electrons of 12 semiconductors and 13% off for the holes of nine, which were mostly too light."}, "notes": ["A carrier's mass is the harmonic mean over directions.", "The distance to the next band is the least at one k-point, among the states within 0.1 eV of the edge.", "Coordinates of k are in the reciprocal axes of the conventional cell.", "The remaining notes are on the crystal's structure and ground state.", "The gap in r²SCAN is typically 20 to 30% too narrow, by our tests."], "structure": {"cell": {"a": 3.995, "b": 4.177, "c": 4.564}, "sites": [["Ca", "2a", 0, 0, 0], ["O", "4h", 0, 0.1785, 0.5]], "relaxed_in": "r²SCAN", "starting_structure": "a calculated one from the Alexandria database"}, "values": {"electron_mass_mₑ": 0.68, "electron_masses_by_direction_mₑ": {"along b": 0.31, "along a": 0.99, "along c": 4.9}, "electron_density_of_states_mass_mₑ": 1.7, "effective_density_of_conduction_states_at_300_K_per_cm3": 5.8e+19, "conduction_bottom_at": "near k = (0, 0.51, 0)", "distance_to_the_next_conduction_band_eV": 3.83, "hole_mass_mₑ": 1.3, "hole_masses_by_direction_mₑ": {"along b": 1.2, "along a": 1.3, "along c": 1.4}, "hole_density_of_states_mass_mₑ": 2.4, "effective_density_of_valence_states_at_300_K_per_cm3": 9.2e+19, "valence_top_at": "zone-boundary point k = (0.5, 0, 0.5)", "distance_to_the_next_valence_band_eV": 0.82}, "ground_state": {"method": "r²SCAN", "program": "dft", "energy_above_hull_meV_per_atom": 21, "magnetic_order": "none"}, "notes_on_the_results": {"notes": ["The remaining notes are on the crystal's structure and ground state.", "The crystal lies 21 meV per atom above another structure of this formula, one from OQMD in space group C2/c."]}, "run_times": {"this_property": ["r²SCAN single point with band energies, 6 runs (3 atoms, 6×6×6 k-mesh): from 5 s (bands at 1 k-point) to 9 s (bands at 320 k-points) on 4 vCPUs (AMD EPYC), summing to 45 s.", "BoltzTraP2, band interpolation and Boltzmann transport (3 atoms, 3 bands, 730 irreducible k-points): 14 s on 4 vCPUs (AMD EPYC).", "Together these used 3.9 vCPU-minutes."]}}